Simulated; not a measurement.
{"formula": "Sr2ScNpO6", "space_group": "P2_1/c", "property": "refractive index and optical absorption", "method": {"name": "r²SCAN by independent particles, moved to HSE06's gap, without excitons, local fields, phonons or spin–orbit coupling", "program": "dft", "known_error": "We have no test on magnets, and in our tests on 54 other crystals with direct gaps over 1.2 eV, it missed the refractive index measured below the gap by 3% on average."}, "notes": ["Spin–orbit coupling, which is left out, splits a partly filled f shell, and may change the gap and this spectrum markedly.", "The onsets share the error of HSE06's gap. We have no test on such magnets, and in our tests on four magnetic dioxides of actinides HSE06 missed the measured gap by 0.3 eV on average.", "The remaining notes are on the crystal's structure and ground state.", "A partly filled 5f shell has several states in r²SCAN, and a calculation can end in one that is up to 0.1 eV per atom above the lowest, with another gap and another ranking of the magnetic orders.", "The ground state's moments on neptunium are the spins alone, without the orbital moments that spin–orbit coupling brings. The real moments on neptunium, and their order, may be quite different, or they may vanish.", "r²SCAN puts the filled 5f levels of neptunium too high and the empty ones too low, so the real gap may be much wider than r²SCAN's, as it was by 1.5 to 2 eV in our tests of three dioxides.", "r²SCAN can choose the wrong magnetic order, or give one to a crystal that really has none."], "caution": "Some of these results are doubtful; see the notes after them.", "values": {"refractive_index_at_long_wavelengths": 1.98, "electronic_permittivity": 3.91, "refractive_index_at_589_nm": 2.02, "refractive_index_at_589_nm_by_polarisation": {"at 10° from c": 2.0, "along b": 2.02, "at 46° from a": 2.03}, "birefringence_at_long_wavelengths": 0.023, "birefringence_at_589_nm": 0.028, "abbe_number": 34, "onset_of_direct_absorption_at_1_per_μm_eV": 3.46, "onset_above_band_gap_eV": 0.44, "onset_of_direct_absorption_at_10_per_μm_eV": 5.32, "direct_absorption_at_589_nm_per_μm": 0, "efficiency_of_an_ideal_solar_cell_0.5_μm_thick_by_direct_absorption_percent": 1.2}, "structure": {"cell": {"a": 5.852, "b": 5.884, "c": 10.143, "beta": 125.41}, "sites": [["Sr", "4e", 0.2423, 0.0355, 0.7493], ["Sc", "2a", 0, 0, 0], ["Np", "2d", 0.5, 0, 0.5], ["O", "4e", 0.1671, 0.2107, 0.4588], ["O", "4e", 0.2431, 0.7104, 0.4567], ["O", "4e", 0.3312, 0.0228, 0.2488]], "relaxed_in": "r²SCAN", "starting_structure": "a calculated one from the Alexandria database"}, "ground_state": {"method": "r²SCAN", "program": "dft", "energy_above_hull_meV_per_atom": 0, "magnetic_order": "antiferromagnetic"}, "notes_on_the_results": {"notes": ["Every transition is moved up by 1.99 eV, which makes the least direct gap 3.02 eV, as in HSE06. That is also its band gap.", "The transition across r²SCAN's least direct gap is forbidden or nearly so: its Kane energy 2|p|²/m is under 0.01 eV. No transition at that point up to 3.0 eV higher has a mean Kane energy of 1 eV.", "Direct absorption that is under 1 per μm, but can still matter in a thick piece, begins at the least direct gap of 3.02 eV.", "Some polarisation reaches 1 per μm at 3.43 eV, and each has done so by 3.75 eV. But they don't all reach it at once until 4.61 eV.", "Up to 10 eV, the mean ε₂, smoothed by 0.1 eV, has peaks of 0.26 at 3.6 eV, 2.8 at 5.9 eV, 3.1 at 7.2 eV and 4.7 at 8.7 eV.", "Sunlight (AM1.5G) offers 1.8 mA/cm² above the band gap of 3.02 eV, of which a film 500 nm thick on a mirror, with no reflection at its front, absorbs 0.5. With only the radiative loss of a perfect absorber with that gap, a film's efficiency would be 1.2%. That is as uncertain as the absorption near the edge.", "The shift exceeds the gap that it corrects, so the strength of the absorption near the edge is uncertain. Where that absorption is strong, the index is uncertain too, even at long wavelengths. In a magnet one shift for all transitions is crude, and those within an ion's own shell, which colour many such crystals, are missing. With Np, spin–orbit coupling could lower the edge by anything from almost nothing to about 1.2 eV, and no value from this spectrum is corrected for that. If p, d or f levels of Np form a band edge, spin–orbit coupling mixes them, which can brighten a weak or forbidden transition, though not one that parity forbids, and can shrink the spread between polarisations. r²SCAN misplaces the f levels of Np, so the transitions from or to them are unreliable."]}, "run_times": {"this_property": ["HSE06 single point with band energies, 2 runs (40 atoms, 12 k-points, bands at 4 k-points, spin-polarised): 28 to 47 min each on 32 vCPUs.", "PBEsol+U single point, 2 runs (40 atoms, 9 k-points, spin-polarised): 25 to 58 s each on 4 vCPUs (AMD EPYC).", "PBEsol+U search for the lowest filling of the orbitals (40 atoms, 9 k-points, spin-polarised, light settings): 4.4 min on 4 vCPUs (Intel Xeon).", "r²SCAN single point with independent-particle optics, 2 runs (40 atoms, 80 k-points, spin-polarised): 7.4 min (1 k-point for the optics, 160 empty bands) and 36 min (229 empty bands, k·p interpolation between the k-points) on 16 vCPUs.", "Together these used 52 vCPU-hours."]}}